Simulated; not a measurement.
{"formula": "MnCo2Ni8", "space_group": "C2/m", "property": "electric field gradients and quadrupole couplings", "method": {"name": "r²SCAN", "program": "our DFT code", "known_error": "In our tests on 74 crystals, none a known magnet or with a U, 83 quadrupole couplings lay typically 10% from the measured ones, but small ones can be far off, and in four salts with nearly degenerate d orbitals Fe's Mössbauer splittings were mostly 1.6 to 3 times too large."}, "notes": ["The gradients are for atoms at rest. Vzz is the tensor's principal value of largest size. A coupling is the size of eQVzz/h, for the isotope's tabulated quadrupole moment Q (Stone, IAEA, INDC(NDS)-0833, 2021). A site's number counts its element's sites in the structure's order.", "The gradient at Ni1, Ni2, Ni3 and Ni4 is less sure than the known error says. In our repeats of gradients over 0.3 × 10²¹ V/m² that passed our other checks, our DFT code's and VASP's sizes differed by over a quarter at 17 of 48 sites of Ni and 12 of 44 of Ir, against 4% of all others.", "The gradients are those of the magnetic state, whose order, uneven filling of the orbitals or slight distortion can give a site a gradient or an asymmetry that the structure's symmetry forbids. Where it makes a site's atoms differ, the largest is given. An NQR line leaves out the hyperfine field of that order, which would split it.", "The remaining notes are on the crystal's structure and ground state.", "r²SCAN puts the magnetic metals Cr, Fe and Co too low in energy beside many of their compounds, so one that has been made can seem unstable, most of all where that element is among its competing phases.", "r²SCAN can give a metal moments that are too large, or that the real one lacks, and can choose the wrong order."], "caution": "Some of these results are doubtful; see the notes after them.", "structure": {"cell": {"a": 12.678, "b": 3.523, "c": 5.498, "beta": 104.48}, "sites": [["Mn", "2a", 0, 0, 0], ["Co", "4i", 0.2715, 0, 0.3654], ["Ni", "4i", 0.0916, 0, 0.4562], ["Ni", "4i", 0.1837, 0, 0.9103], ["Ni", "4i", 0.3625, 0, 0.8136], ["Ni", "4i", 0.4517, 0, 0.2775]], "relaxed_in": "r²SCAN", "starting_structure": "a calculated one from the Alexandria database"}, "values": {"sites": {"Mn": {"Vzz_1e21_V_per_m2": 0.25, "asymmetry": 0.18, "isotope": "55Mn", "quadrupole_coupling_size_MHz": 2.01, "highest_NQR_line_MHz": 0.6}, "Co": {"Vzz_1e21_V_per_m2": 1.89, "asymmetry": 0.76, "Vzz_axis": "at 41° to its shortest bond (to Ni)", "isotope": "59Co", "quadrupole_coupling_size_MHz": 19.2, "highest_NQR_line_MHz": 3.87}, "Ni1": {"Vzz_1e21_V_per_m2": -1.96, "asymmetry": 0.13, "isotope": "61Ni", "quadrupole_coupling_size_MHz": 7.66, "highest_NQR_line_MHz": 3.84}, "Ni2": {"Vzz_1e21_V_per_m2": -1.36, "asymmetry": 0.57, "isotope": "61Ni", "quadrupole_coupling_size_MHz": 5.32, "highest_NQR_line_MHz": 2.8}, "Ni3": {"Vzz_1e21_V_per_m2": -1.78, "asymmetry": 0.89, "isotope": "61Ni", "quadrupole_coupling_size_MHz": 6.97, "highest_NQR_line_MHz": 3.92}, "Ni4": {"Vzz_1e21_V_per_m2": 2.08, "asymmetry": 0.16, "isotope": "61Ni", "quadrupole_coupling_size_MHz": 8.15, "highest_NQR_line_MHz": 4.09}}}, "ground_state": {"method": "r²SCAN", "program": "our DFT code", "energy_above_hull_meV_per_atom": 24, "magnetic_order": "ferromagnetic"}, "notes_on_the_results": {"notes": ["By Löwdin's projections, Co's d orbitals hold 7.71 electrons, and dxy + dx²−y² − (dxz + dyz)/2 − dz² is +0.07, with z along the axis of Vzz. These counts move charge from anions to cations, so they compare only between sites with like neighbours, and to about 0.03 electron. A positive imbalance makes Vzz more positive, but uneven p orbitals, which aren't counted, often outweigh it.", "At Mn, Ni1, Ni2, Ni3 and Ni4, a coarser mesh of k-points may change the gradient by up to a quarter, or by 0.04 × 10²¹ V/m² where it is small.", "Where the asymmetry is near 1, Vzz's sign and axis say little."]}, "run_times": {"this_property": ["Our DFT code, r²SCAN single point with electric field gradients, 2 runs (11 atoms, spin-polarised): 99 s (800 k-points) and 3.3 min (1,764 k-points) on 16 vCPUs (AMD EPYC).", "Our DFT code, r²SCAN single point (11 atoms, 800 k-points, spin-polarised): 2.0 min on 16 vCPUs (AMD EPYC).", "Together these used 1.9 vCPU-hours."]}}